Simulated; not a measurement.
{"formula": "Rb2MnF4", "space_group": "I4/mmm", "property": "altermagnetism and spin splitting", "method": {"name": "r²SCAN+U (U = 1.7 eV on Mn)", "program": "dft", "known_error": "Its classing of a given order agreed with a second analysis for all 137 antiferromagnets in our tests, so it is as sure as the calculated order and structure."}, "notes": ["In the calculated order, spins are opposed in all of the Mn–Mn pairs at 4.24 Å and in none at 5.99 Å. The real crystal's pattern can be another.", "The remaining notes are on the crystal's structure and ground state.", "In our tests on five chlorides and bromides, the gap in r²SCAN with a U was up to 1.5 eV too narrow. We have tested no fluoride, whose gap may be several eV too narrow.", "r²SCAN+U can choose the wrong magnetic order, or give one to a crystal that really has none."], "values": {"is_altermagnet": false, "largest_spin_moment_within_a_sphere_μB": 4.25}, "structure": {"cell": {"a": 4.235, "c": 13.855}, "sites": [["Rb", "4e", 0, 0, 0.3534], ["Mn", "2a", 0, 0, 0], ["F", "4c", 0, 0.5, 0], ["F", "4e", 0, 0, 0.1526]], "relaxed_in": "r²SCAN+U (U = 1.7 eV on Mn)", "starting_structure": "a calculated one from the Materials Project"}, "ground_state": {"method": "r²SCAN+U", "program": "dft", "energy_above_hull_meV_per_atom": 0, "magnetic_order": "antiferromagnetic"}, "notes_on_the_results": {"notes": ["It isn't an altermagnet, since a translation takes one spin's atoms to the other's, which makes the two spins' bands the same at every k-point. None of the orders that were searched is one."]}}